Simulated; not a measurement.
{"formula": "C4H10Cl2GaN", "space_group": "P2_1/c", "property": "effective masses", "method": {"name": "r²SCAN+rVV10 without spin–orbit coupling or phonons, as the bare bands' conductivity masses, averaged over each edge's carriers at 300 K", "program": "The DFT code and BoltzTraP2 26.3.1"}, "notes": ["A carrier's mass is the harmonic mean over directions.", "The distance to the next band is the least at one k-point, among the states within 0.1 eV of the edge.", "Values are capped at 50 mₑ. A heavier mass is only rough, and the interpolation's noise can make it far too light.", "The remaining notes are on the crystal's structure and ground state.", "In a crystal of molecules, the gap in r²SCAN+rVV10 was typically 35 to 45% narrower than by G₀W₀ in our tests."], "caution": "Some of these results are doubtful; see the notes after them.", "structure": {"cell": {"a": 6.391, "b": 11.619, "c": 11.663, "beta": 116.07}, "sites": [["N", "4e", 0.1912, 0.0193, 0.1124], ["H", "4e", 0.0262, 0.5274, 0.2269], ["H", "4e", 0.0381, 0.6171, 0.7491], ["H", "4e", 0.1926, 0.5502, 0.8983], ["H", "4e", 0.2442, 0.1902, 0.2775], ["H", "4e", 0.32, 0.0553, 0.0941], ["H", "4e", 0.3764, 0.0495, 0.7389], ["H", "4e", 0.4101, 0.0822, 0.6001], ["H", "4e", 0.4362, 0.6629, 0.7602], ["H", "4e", 0.4557, 0.1244, 0.4159], ["H", "4e", 0.5231, 0.155, 0.288], ["Ga", "4e", 0.0865, 0.6124, 0.4932], ["C", "4e", 0.1128, 0.5355, 0.7954], ["C", "4e", 0.2962, 0.0079, 0.2558], ["C", "4e", 0.3845, 0.1265, 0.3121], ["C", "4e", 0.4984, 0.5766, 0.7961], ["Cl", "4e", 0.017, 0.2309, 0.4473], ["Cl", "4e", 0.345, 0.6501, 0.425]], "relaxed_in": "r²SCAN+rVV10", "starting_structure": "a measured one from the Crystallography Open Database"}, "values": {"electron_mass_mₑ": 0.78, "electron_masses_by_direction_mₑ": {"at 12° from a": 0.62, "at 12° from the normal to the ab plane": 0.81, "along b": 0.99}, "electron_density_of_states_mass_mₑ": 0.76, "effective_density_of_conduction_states_at_300_K_per_cm3": 1.6e+19, "conduction_bottom_at": "Γ", "distance_to_the_next_conduction_band_eV": 0.22, "hole_mass_mₑ": 5.9, "hole_masses_by_direction_mₑ": {"at 27° from the normal to the bc plane": 3.6, "along b": 4.4, "at 5° from [10−1]": "over 50"}, "hole_density_of_states_mass_mₑ": 7.2, "effective_density_of_valence_states_at_300_K_per_cm3": 4.9e+20, "valence_top_at": "Γ", "distance_to_the_next_valence_band_eV": 0.0}, "ground_state": {"method": "r²SCAN+rVV10", "program": "dft", "energy_above_hull_meV_per_atom": 52, "magnetic_order": "none"}, "notes_on_the_results": {"notes": ["Holes, whose edge lies at Γ: 3.64 mₑ at 27° from the normal to the bc plane, 4.43 along b and 110 at 5° from [10−1], with a harmonic mean of 5.88. Their density-of-states mass, with all bands and valleys, is 7.22 mₑ. At the edge's own wavevector, the next band lies 0.18 eV lower. Among the states within 0.1 eV of the edge, that vertical distance falls to zero."], "on_the_method": {"known_error": "We have no test on crystals of molecules or on bands as narrow as its holes', whose masses depend strongly on the functional, and whose real carriers often hop as small polarons."}}, "run_times": {"this_property": ["r²SCAN+rVV10 single point with band energies, 7 runs (72 atoms, 12 k-points): from 6 s (bands at 1 k-point) to 1.9 min (bands at 320 k-points) on 16 vCPUs, summing to 7.6 min.", "BoltzTraP2, band interpolation and Boltzmann transport (72 atoms, 7 bands, 439 irreducible k-points): 7 s on 4 vCPUs (AMD EPYC).", "Together these used 2.0 vCPU-hours."]}}